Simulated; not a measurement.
{"formula": "K3Bi2TiTe6", "space_group": "C2/m", "property": "effective masses", "method": {"name": "r²SCAN+rVV10 without spin–orbit coupling or phonons, as the bare bands' conductivity masses, averaged over each edge's carriers at 300 K", "program": "The DFT code and BoltzTraP2 26.3.1", "known_error": "We have no test on magnets, whose masses depend strongly on the functional."}, "notes": ["A carrier's mass is the harmonic mean over directions.", "The distance to the next band is the least at one k-point, among the states within 0.1 eV of the edge.", "A density-of-states mass is that of one band with both spins which would hold as many carriers.", "Spin–orbit coupling on its heavy atoms can change the masses markedly.", "The moments are held in their order, which a real crystal may have lost at 300 K. Another order, even of nearly the same energy, can halve or double a heavy mass.", "Coordinates of k are in the reciprocal axes of the conventional cell.", "The remaining notes are on the crystal's structure and ground state.", "The ground state leaves out spin–orbit coupling, which may narrow or close its gap.", "Without spin–orbit coupling, the gap in r²SCAN+rVV10 of a compound of Pb, Bi or Po can be far wider than the real one, as it is in PbTe and Bi₂Te₃.", "r²SCAN+rVV10 can choose the wrong magnetic order, or give one to a crystal that really has none."], "caution": "Some of these results are doubtful; see the notes after them.", "values": {"electron_mass_mₑ": 1.1, "electron_masses_by_direction_mₑ": {"along a": 0.42, "along b": 2.5, "normal to the ab plane": 15}, "electron_density_of_states_mass_mₑ": 1.8, "effective_density_of_conduction_states_at_300_K_per_cm3": 6.3e+19, "conduction_bottom_at": "zone-boundary point k = (0, 1, 0.5)", "distance_to_the_next_conduction_band_of_its_spin_eV": 0.1, "distance_to_the_conduction_bottom_of_the_other_spin_eV": 0.54, "hole_mass_mₑ": 1.0, "hole_masses_by_direction_mₑ": {"along b": 0.48, "at 20° from the normal to the bc plane": 1.4, "at 20° from c": 5.8}, "hole_density_of_states_mass_mₑ": 1.3, "effective_density_of_valence_states_at_300_K_per_cm3": 3.8e+19, "valence_top_at": "near k = (0.21, 0, 0.28)", "distance_to_the_next_valence_band_of_its_spin_eV": 0.86, "distance_to_the_valence_top_of_the_other_spin_eV": 0.84}, "structure": {"cell": {"a": 7.668, "b": 13.359, "c": 8.457, "beta": 107.65}, "sites": [["K", "2a", 0, 0, 0], ["K", "4g", 0, 0.3236, 0], ["Bi", "4h", 0, 0.1665, 0.5], ["Ti", "2d", 0, 0.5, 0.5], ["Te", "4i", 0.2636, 0, 0.7077], ["Te", "8j", 0.2225, 0.3445, 0.7042]], "relaxed_in": "r²SCAN+rVV10", "starting_structure": "a calculated one from the Alexandria database"}, "ground_state": {"method": "r²SCAN+rVV10", "program": "dft", "energy_above_hull_meV_per_atom": 15, "magnetic_order": "ferromagnetic", "kind_of_order_is_decided_in_this_method": false}, "notes_on_the_results": {"notes": ["The gap of these bands, 0.35 eV, is well under HSE06's, 1.58, but HSE06 can overstate the gaps of such compounds, so either may be the nearer.", "The real crystal may be a metal, without these band edges.", "The remaining notes are on the crystal's structure and ground state.", "The magnetic order is undecided, since the lowest states are too close to rank with confidence.", "The gap depends on the order: in r²SCAN+rVV10 and on the same k-points, another state, with opposed spins and no net moment, has a gap that is 0.08 eV wider."]}, "run_times": {"this_property": ["r²SCAN+rVV10 single point with band energies, 7 runs (12 atoms, 100 k-points, spin-polarised): from 17 s (bands at 1 k-point) to 84 s (bands at 320 k-points) on 16 vCPUs, summing to 5.8 min.", "BoltzTraP2, band interpolation and Boltzmann transport (12 atoms, 3 bands, 573 irreducible k-points): 21 s on 4 vCPUs (Intel Xeon).", "Together these used 93 vCPU-minutes."]}}